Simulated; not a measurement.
{"material": "amorphous Si₆₀Al₄₀ oxynitride with 5% N", "nominal_atomic_percent": {"Al": 14.51, "N": 3.19, "O": 60.53, "Si": 21.77}, "how_its_cells_were_made": "The learned potential PET-MAD-S 1.6 cooled 6 melts of about 102 atoms (starting temperature 3300 to 4300 K) at 74 to 95 K/ps, with its pressure corrected to DFT's, to 45% of their starting temperature, and then to 300 K in a few ps. VASP, in r²SCAN+rVV10 without spin, then relaxed each glass's atoms and volume at 0 K. Springs kept the hot anions from pairing. So fast a quench leaves more disorder than a real glass has, and the composition may really crystallise or unmix.", "cell": "Number 6 of 6. One cell's values scatter about the glass's.", "atoms_in_the_cell": {"Al": 15, "N": 3, "O": 62, "Si": 22}, "structure": {"method": "A learned potential's quench, last relaxed in r²SCAN+rVV10 by our DFT code.", "cubic_cell_side_angstrom": 11.141, "positions_angstrom": {"Al": [[8.62, 1.34, 10.48], [0.33, 0.54, 3.05], [8.54, 10.65, 3.54], [1.31, 9.63, 0.6], [5.85, 7.79, 1.08], [10.33, 8.01, 3.71], [8.96, 5.31, 7.83], [0.21, 3.11, 0.83], [0.5, 0.06, 7.54], [10.02, 9.61, 9.51], [10.94, 2.63, 8.88], [9.67, 10.16, 1.16], [4.2, 9.68, 10.3], [6.1, 10.88, 8.05], [1.75, 11.08, 9.69]], "N": [[3.92, 8.91, 8.64], [8.76, 8.24, 9.33], [8.06, 6.74, 7.04]], "O": [[4.39, 0.03, 3.78], [1.88, 2.65, 0.72], [1.61, 5.29, 8.76], [1.86, 0.56, 3.71], [1.22, 4.26, 5.24], [6.12, 4.23, 2.71], [2.98, 7.34, 4.3], [9.92, 5.32, 6.1], [4.13, 4.2, 0.97], [5.46, 10.9, 9.97], [10.18, 2.97, 4.94], [2.73, 9.23, 6.05], [10.16, 5.66, 9.0], [5.25, 8.97, 2.26], [8.42, 5.5, 2.54], [5.7, 0.21, 1.48], [0.17, 3.72, 10.22], [2.8, 10.5, 11.01], [7.45, 8.41, 0.67], [0.78, 6.19, 11.06], [8.08, 3.8, 7.67], [4.51, 6.32, 2.49], [9.27, 1.97, 8.96], [4.68, 8.04, 10.81], [0.57, 8.18, 4.77], [0.26, 10.67, 1.59], [3.22, 4.4, 6.85], [7.01, 1.71, 10.92], [6.14, 6.06, 0.71], [7.65, 4.95, 4.84], [11.03, 3.47, 7.41], [8.3, 2.91, 2.99], [4.65, 10.92, 7.07], [9.0, 7.29, 4.49], [10.65, 4.51, 1.56], [6.88, 10.5, 3.76], [0.74, 1.21, 9.06], [4.3, 1.82, 11.12], [9.06, 6.27, 0.21], [7.04, 9.47, 7.64], [9.52, 2.4, 0.47], [1.74, 8.19, 1.36], [9.27, 10.88, 10.66], [8.77, 0.47, 2.01], [10.73, 6.89, 2.26], [8.73, 1.44, 6.4], [2.19, 10.75, 7.99], [10.02, 8.65, 0.33], [3.22, 2.29, 5.11], [10.87, 2.07, 2.4], [10.36, 10.19, 7.91], [3.51, 4.73, 4.23], [3.67, 2.17, 2.55], [9.95, 0.41, 4.26], [9.53, 9.37, 2.89], [1.95, 5.78, 2.37], [6.88, 1.3, 8.13], [2.06, 6.81, 6.69], [0.31, 1.06, 6.19], [0.62, 9.81, 10.13], [3.96, 6.21, 8.61], [6.28, 7.29, 8.89]], "Si": [[1.08, 6.74, 1.42], [9.66, 5.73, 1.58], [0.36, 5.31, 9.76], [10.07, 1.47, 5.52], [3.31, 1.24, 3.82], [3.45, 2.72, 1.05], [3.2, 6.06, 3.38], [7.57, 8.01, 8.13], [4.73, 7.51, 9.15], [8.12, 2.2, 7.72], [9.25, 2.05, 2.04], [2.01, 7.9, 5.46], [10.93, 4.03, 5.92], [2.81, 3.84, 5.37], [8.68, 7.82, 10.95], [8.52, 6.2, 5.52], [3.46, 9.89, 7.34], [5.54, 10.44, 2.84], [7.6, 4.37, 3.33], [5.65, 0.92, 0.04], [5.27, 5.12, 1.65], [2.72, 5.71, 7.69]]}}, "density": {"method": "The volume that VASP's r²SCAN+rVV10 gave after the learned potential's quench.", "known_error": "It was 4% from the measured density (root mean square) in 45 oxide glasses and dense films.", "g_per_cm3": 2.47}, "thermal_conductivity": {"method": "Calculated by the harmonic theory of Allen and Feldman, in r²SCAN+rVV10 without spin, by our plane-wave PAW DFT code. That relaxed the cell's atoms again at its volume, to 0.003 eV/Å, and found its force constants by perturbation theory, at 500 eV and Γ. They were interpolated to 4×4×4 wavevectors, with the long-ranged forces of the Born charges. A mode's diffusivity sums its couplings to the others by the heat flux, and we gave that sum's delta function a Gaussian's standard deviation of 1.5 meV, which is four spacings of the lower half of the modes. The modes have Bose–Einstein statistics, and the structure is frozen at every temperature. Anharmonicity, the long free paths of sound waves, any electrons' heat and a film's interfaces are left out.", "known_error": "It usually reads low, and it failed its check on films. For about 55 bulk oxide glasses at room temperature, it gave a median 0.8 of the measured value, and 0.65 to 1.1 for eight in ten. About a quarter of those were measured as diffusivities, which we multiplied by our own heat capacities. For 19 oxide and nitride films the median was 0.8 too, but that range was 0.5 to 1.6, and it predicted the changes between one laboratory's films no better than assuming none. In–Zn and In–Ga–Zn oxides read 0.45 to 0.75, and no oxide of Hf or Zr could be checked. Other temperatures are nearly unchecked, and the cold values can be much lower still, as Si₃N₄'s was at 100 K.", "at_300_k_w_per_m_k": 0.981, "along_x_y_and_z_at_300_k_w_per_m_k": [0.995, 0.975, 0.971], "by_temperature_w_per_m_k": {"100 K": 0.44, "150 K": 0.644, "200 K": 0.791, "250 K": 0.899, "300 K": 0.981, "400 K": 1.09, "500 K": 1.16, "600 K": 1.2}}, "dielectric_response": {"method": "Perturbation theory in r²SCAN+rVV10 by our DFT code, on a shifted 2×2×2 mesh, with the ions' part from the harmonic modes at Γ. One soft mode can dominate that part in a cell.", "known_error": "These weren't themselves checked against measurements. In 356 oxide cells both constants were a median 2% above those of a method in VASP, whose static constant erred by about 25% against measured oxides. That one was 1.6 to 1.8 times too high for five of nine films with much La or Zr, and only 0.4 to 0.6 of the four highest measured constants, those of Nb₂O₅, SrTa₂O₆, LaLuO₃ and a bismuth borate.", "electronic_dielectric_constant": 2.38, "static_dielectric_constant": 4.97, "mean_born_charges_e": {"Al": 2.64, "N": -2.0, "O": -1.68, "Si": 3.21}}, "run_times": ["r²SCAN+rVV10 relaxation, perturbation theory with a field and Allen–Feldman sums in our DFT code (102 atoms): 411 s on 16 vCPUs (AMD EPYC)."]}